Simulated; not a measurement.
{"material": "amorphous Hf₅₅La₂₅Ta₂₀ oxide", "family": "amorphous high-κ oxides", "design": {"base": "Hf", "second": "La", "second_percent": 25, "third": "Ta", "third_percent": 20, "fourth": null, "fourth_percent": 0, "nitrogen": 0}, "nominal_atomic_percent": {"Hf": 18.49, "La": 8.4, "O": 66.39, "Ta": 6.72}, "method": "One cell of this glass, which learned potentials quenched from the melt and DFT then relaxed. One cell's values scatter about the glass's. Springs kept the hot anions from pairing. So fast a quench leaves more disorder than a real glass has, and the composition may really crystallise or unmix. VASP then calculated the cells in r²SCAN+rVV10 at one k-point, without spin. A cell counts as relaxed if no force is over 0.15 eV/Å. A learned potential proposes how the ions follow a strain or a field, and directions in which it slides are pinned. That can leave one cell's modulus a fifth too high. The moduli are Voigt's averages, an upper bound. Neighbours are counted within 1.32 times the cation's usual distance to its three nearest anions, and their means are over the cations. The mean bond length averages each kind of bond's median. The formation energy is from the elements' crystals and molecules, whose runs had their own cutoff and k-meshes, with no correction. The electrons' responses are plain r²SCAN's. The spectrum is of independent electrons on a finer mesh, with the empty bands raised by HSE06's shift. Tauc's line is fitted where α is 30,000 to 200,000 per cm, and no gap is given where it ends well below the cells' lowest transitions. The index is at 633 nm, from ε∞ in a finite field, with that spectrum's dispersion.", "check_against_measurements": {"summary": "Against measurements on dense films and bulk glasses of oxides and oxynitrides, this method's mean error, and its root-mean-square error in a change, were: density 1% low and 5% (45 cases); Young's modulus 18% low and 21% (29 cases); index 1% high and 3% (34 cases); dielectric constant κ 3% low and 37% (76 cases); Tauc gap 13% low and 23% (31 cases, and 1 with no value). Over amorphous materials of all sorts, they were 1% high and 2% for 50 bond lengths, and 1% high and 13% for 53 coordination numbers. No formation energy or thermal conductivity was compared.", "properties": {"density": {"bar": "met", "least_change_taken_as_resolved": "12%"}, "Young's modulus": {"bar": "missed, with an error in a change of 21% (23% among films), against a bar of 11% and 64% for predicting no change", "least_change_taken_as_resolved": "26%"}, "refractive index": {"bar": "missed, with an error in a change of 4.1% among films, against a bar of 3.5% and 19% for predicting no change", "least_change_taken_as_resolved": "7%"}, "dielectric constant κ": {"bar": "missed, with an error in a change of 37% (45% among films), against a bar of 15% and 90% for predicting no change", "least_change_taken_as_resolved": "57%"}, "Tauc gap": {"bar": "missed, with an error in a change of 23%, against a bar of 9% and 39% for predicting no change", "least_change_taken_as_resolved": "26%"}, "mean bond length": {"bar": "missed, with an error in a change of 2.7% among films, against a bar of 2% and 22% for predicting no change", "least_change_taken_as_resolved": "4%"}, "mean coordination number": {"bar": "missed, with an error in a change of 13% (15% among films), against a bar of 10% and 69% for predicting no change", "least_change_taken_as_resolved": "17%"}}}, "atoms_in_the_cell": {"Hf": 18, "La": 9, "O": 67, "Ta": 7}, "density_g_per_cm3": 8.339, "youngs_modulus_gpa": 122.489, "mean_coordination": 6.735, "mean_bond_length_angstrom": 2.229, "formation_energy_ev_per_atom": -3.628, "static_dielectric_constant": 20.444, "refractive_index": 2.08, "tauc_gap_ev": 5.176, "bulk_modulus_gpa": 111.233, "shear_modulus_gpa": 46.522, "electronic_dielectric_constant": 4.195, "hse06_gap_between_levels_at_gamma_ev": 5.031, "failures": [], "structure_from_the_learned_potential": {"cubic_cell_side_angstrom": 11.099, "positions_angstrom": {"Hf": [[10.947, 7.628, 7.724], [8.663, 6.213, 10.852], [7.085, 10.962, 5.388], [5.517, 7.783, 0.349], [4.788, 5.702, 3.518], [1.619, 4.006, 3.262], [7.185, 2.411, 7.367], [5.13, 8.341, 5.19], [3.342, 5.203, 0.732], [4.759, 10.743, 2.913], [5.856, 5.122, 9.668], [10.313, 3.042, 8.908], [3.947, 1.867, 4.986], [1.415, 4.991, 6.428], [6.901, 3.146, 4.004], [9.172, 4.811, 5.985], [5.126, 4.726, 6.566], [2.552, 1.645, 1.168]], "La": [[0.603, 7.137, 2.875], [3.513, 2.452, 8.706], [8.24, 9.832, 1.937], [1.955, 9.714, 5.825], [3.305, 7.421, 8.457], [6.273, 2.482, 0.782], [0.657, 11.007, 9.732], [7.42, 8.078, 8.123], [9.94, 3.006, 1.345]], "O": [[6.692, 10.473, 3.389], [8.866, 10.156, 4.615], [1.994, 4.686, 10.43], [8.254, 2.027, 9.17], [7.635, 0.492, 0.387], [1.742, 6.919, 6.825], [5.417, 1.808, 3.365], [9.33, 7.085, 9.089], [7.547, 7.439, 1.288], [3.325, 11.055, 9.392], [11.012, 8.127, 5.448], [2.098, 1.929, 10.434], [7.679, 1.797, 5.374], [4.76, 6.52, 1.631], [4.327, 6.3, 10.321], [3.966, 8.823, 6.698], [4.499, 6.412, 5.409], [4.217, 8.801, 10.23], [6.831, 6.95, 10.106], [10.699, 5.601, 7.125], [6.384, 4.716, 2.659], [2.499, 1.1, 6.539], [2.17, 3.143, 5.113], [1.021, 9.345, 7.92], [1.06, 9.417, 3.421], [5.849, 3.679, 8.32], [3.182, 3.436, 1.907], [6.363, 7.075, 3.792], [10.54, 1.88, 10.471], [4.771, 3.933, 4.59], [1.011, 3.356, 7.78], [5.087, 2.338, 6.558], [8.871, 5.228, 1.57], [2.946, 0.668, 3.391], [2.855, 5.623, 2.967], [4.992, 11.051, 5.137], [0.47, 4.767, 1.793], [7.062, 4.186, 5.953], [7.284, 0.31, 7.485], [4.663, 3.839, 10.788], [6.506, 9.8, 9.667], [8.477, 6.729, 6.035], [9.364, 10.326, 9.714], [10.251, 4.681, 10.273], [0.804, 5.417, 4.519], [0.469, 0.562, 4.863], [6.933, 8.945, 5.899], [5.668, 6.251, 7.846], [1.477, 10.999, 1.125], [1.962, 6.807, 0.847], [10.393, 7.085, 0.623], [10.657, 3.283, 5.536], [0.894, 2.151, 2.48], [7.948, 2.493, 2.445], [4.053, 9.003, 3.688], [0.988, 7.079, 9.356], [5.694, 1.162, 9.741], [8.599, 4.74, 4.036], [9.382, 8.935, 7.172], [10.844, 1.224, 7.728], [3.292, 4.646, 7.372], [7.453, 4.494, 10.661], [4.37, 0.706, 0.97], [8.855, 3.652, 7.588], [10.08, 0.128, 2.234], [9.184, 7.549, 3.454], [5.526, 9.638, 1.182]], "Ta": [[0.679, 0.068, 2.908], [9.176, 8.431, 5.328], [0.643, 5.989, 10.825], [4.801, 10.664, 10.42], [7.901, 6.154, 2.879], [7.826, 0.205, 9.607], [0.68, 1.906, 6.224]]}}, "structure_relaxed_by_dft": {"cubic_cell_side_angstrom": 11.064, "positions_angstrom": {"Hf": [[10.948, 7.629, 7.667], [8.645, 6.195, 10.804], [7.002, 10.93, 5.427], [5.49, 7.759, 0.338], [4.755, 5.653, 3.501], [1.581, 4.006, 3.252], [7.176, 2.406, 7.362], [5.2, 8.359, 5.044], [3.316, 5.198, 0.727], [4.671, 10.685, 2.906], [5.843, 5.103, 9.644], [10.295, 3.036, 8.874], [3.932, 1.861, 4.976], [1.426, 4.977, 6.397], [6.912, 3.117, 4.001], [9.167, 4.811, 5.969], [5.137, 4.715, 6.532], [2.523, 1.669, 1.154]], "La": [[0.588, 7.13, 2.874], [3.509, 2.454, 8.666], [8.141, 9.768, 2.034], [2.055, 9.675, 5.755], [3.342, 7.386, 8.359], [6.243, 2.48, 0.793], [0.67, 10.953, 9.696], [7.412, 8.071, 8.118], [9.902, 3.006, 1.309]], "O": [[6.453, 9.99, 3.58], [8.768, 10.174, 4.57], [1.99, 4.685, 10.381], [8.242, 2.017, 9.154], [7.581, 0.455, 0.429], [1.755, 6.919, 6.745], [5.492, 1.7, 3.351], [9.324, 7.053, 9.051], [7.511, 7.427, 1.286], [3.293, 11.048, 9.366], [10.977, 8.126, 5.416], [2.077, 1.962, 10.388], [7.663, 1.772, 5.377], [4.754, 6.487, 1.627], [4.313, 6.288, 10.294], [4.057, 8.768, 6.619], [4.556, 6.395, 5.373], [4.207, 8.774, 10.17], [6.819, 6.917, 10.083], [10.69, 5.585, 7.116], [6.379, 4.688, 2.654], [2.509, 1.106, 6.504], [2.16, 3.162, 5.108], [1.072, 9.33, 7.868], [1.042, 9.395, 3.389], [5.844, 3.661, 8.297], [3.185, 3.439, 1.932], [6.336, 7.047, 3.754], [10.504, 1.866, 10.437], [4.772, 3.874, 4.552], [1.033, 3.343, 7.756], [5.09, 2.344, 6.534], [8.868, 5.227, 1.557], [2.913, 0.695, 3.387], [2.818, 5.623, 2.984], [4.913, 11.045, 5.156], [0.494, 4.769, 1.751], [7.061, 4.17, 5.923], [7.231, 0.291, 7.487], [4.64, 3.824, 10.751], [6.479, 9.763, 9.662], [8.469, 6.727, 6.021], [9.339, 10.262, 9.694], [10.222, 4.673, 10.23], [0.755, 5.41, 4.498], [0.452, 0.573, 4.835], [6.959, 8.913, 5.943], [5.681, 6.224, 7.833], [1.469, 10.983, 1.11], [1.962, 6.812, 0.84], [10.356, 7.097, 0.61], [10.627, 3.287, 5.518], [0.864, 2.158, 2.469], [7.95, 2.486, 2.438], [3.865, 8.998, 3.72], [1.022, 7.081, 9.3], [5.686, 1.158, 9.716], [8.596, 4.73, 4.019], [9.382, 8.948, 7.161], [10.8, 1.227, 7.707], [3.299, 4.664, 7.341], [7.436, 4.454, 10.639], [4.329, 0.725, 0.967], [8.839, 3.646, 7.566], [10.013, 0.084, 2.206], [9.122, 7.574, 3.444], [5.456, 9.623, 1.191]], "Ta": [[0.643, 0.079, 2.894], [9.131, 8.45, 5.322], [0.642, 5.999, 10.77], [4.768, 10.641, 10.396], [7.873, 6.13, 2.865], [7.812, 0.197, 9.61], [0.684, 1.902, 6.207]]}}, "run_times": ["melt and quench on the learned potential PET-MAD-S 1.6 (with VASP's single points, to correct its pressure), 6 runs (96 to 104 atoms): 7,466 to 8,457 s each on 4 vCPUs (AMD EPYC).", "r²SCAN+rVV10 relaxation in VASP, 6 runs (96 to 104 atoms): 516 to 3,133 s each on 16 vCPUs (AMD EPYC, Intel Xeon).", "r²SCAN response to a field in VASP, 4 runs (98 to 104 atoms): 2,062 to 3,987 s each on 16 vCPUs (AMD EPYC, Intel Xeon).", "r²SCAN+rVV10 force constants in VASP, 4 runs (98 to 104 atoms): 1,146 to 2,071 s each on 16 vCPUs (AMD EPYC, Intel Xeon).", "r²SCAN+rVV10 elastic constants in VASP, 6 runs (96 to 104 atoms): 1,728 to 5,448 s each on 16 vCPUs (AMD EPYC, Intel Xeon).", "HSE06 levels in VASP, 4 runs (98 to 104 atoms): 382 to 706 s each on 16 vCPUs (AMD EPYC, Intel Xeon).", "r²SCAN optical spectrum in VASP, 4 runs (98 to 104 atoms): 853 to 1,034 s each on 16 vCPUs (Intel Xeon)."]}